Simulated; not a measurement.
{"material": "amorphous SiO₂/largely crystalline HfO₂ with an oxide layer of 50% Po and 50% Th", "family": "dipole layers between amorphous silica and largely crystalline hafnia", "design": {"dopant": "Th", "codopant": "Po", "share": 50}, "added_cations_1e14_per_cm2": {"Po": 3.63, "Th": 3.63}, "method": "Learned potentials made this structure. NEP89 quenched the two films, and PET-MAD relaxed them, and then, with every mass set to 25 u, melted the middle of the stack at 5000 K, held it at 3200 K for 4.5 ps, cooled it to 1400 K in 9 ps and then to 100 K, and relaxed it. r²SCAN at 500 eV (PAW, Γ point, dipole correction) then relaxed it for up to 12 steps, towards 0.12 eV/Å. Atoms tagged 0 stayed where the potentials put them, and those tagged 2 moved as one body. The undoped stacks' and crystalline oxides' values were calculated beforehand in the DFT code, with the same PAW files. A threshold shift is the vacuum step of a blank, which is the same stack with a layer of HfO₂, less this stack's.", "check_against_measurements": "This method missed its check: for six elements, differences between mean shifts were 0.32 V off, where 0.25 was allowed and predicting no change gives 0.44. That supports a large change's direction, and not its size. The other quantities are unchecked. No measured shift was compared for Po. No measured shift was compared for Th.", "limits": "There is no silicon channel, gate metal or fixed charge, and the layer was put at the interface by hand. The potentials have no explicit long-range electrostatics. PET-MAD's energies favour large dipoles more than r²SCAN's do, so it probably exaggerates differences between layers. The slab's free faces can set its gap. The melt's height is fixed by an assumed volume for each oxide, which the added thickness mostly repeats.", "note": "This is one small glass. Its step scatters from glass to glass by 0.6 to 1.2 V, depending on the layer, so only the mean of many is a prediction. A state's shares are as the DFT code divides it among the atoms, and another division would give other shares.", "zero_of_the_shifts": "The blank only adds HfO₂ to HfO₂, which should shift nothing, yet its vacuum step lies 0.26 ± 0.05 V from that of the stack with no layer, for an unknown cause. So the zero of these shifts is unsure by about that much, and those from the blank were mostly more negative than the measured ones.", "threshold_shift_of_all_cells_V": {"mean": -0.834, "standard_error": 0.07, "cells": 127, "mean_from_the_stack_with_no_layer": -0.569}, "r2SCAN": {"vacuum_step_hafnia_less_silica_eV": -0.5, "slab_gap_eV": 2.533, "highest_filled_state_shares": {"O": 0.96, "Si": 0.0, "Hf": 0.04, "Th": 0.0, "Po": 0.0}, "lowest_empty_state_shares": {"O": 0.47, "Si": 0.01, "Hf": 0.04, "Th": 0.02, "Po": 0.47}, "threshold_shift_V": -1.427, "largest_force_left_eV_per_angstrom": 0.086, "dopants": {"Po": {"effective_coordination_number": 3.65, "oxygen_bond_angstrom": 2.077, "share_of_its_oxygens_on_Si": 0.36, "share_of_its_oxygens_on_Hf": 0.5}, "Th": {"effective_coordination_number": 5.71, "oxygen_bond_angstrom": 2.34, "share_of_its_oxygens_on_Si": 0.4, "share_of_its_oxygens_on_Hf": 0.5}}, "Si_O_Si_bridges": 40, "oxygens_on_one_Si": 16, "O_O_bonds": 0}, "structure_from_the_learned_potentials": {"cell_angstrom": [10.5, 10.5, 30.0], "elements": "O O O O Si O O Si Si Si O O Si O O O O Si Si O O O O O Si Si O Si O O O O O Si Si Si O Si Si Si Si O O O O O O Si O O O O O O O O O O Si Si Si O O Si O O Si O O O Si O O O O O Hf O O Hf O O O O Hf O O O O O O O Hf O Hf O Hf O O Hf O O Hf Hf Hf Hf O Hf Hf O O Hf O O Hf O O O O O O Hf Hf O Hf O O O O O Hf Hf Hf O O Hf O Hf O O Hf O O O Th O O Th O O O O O O Po O O Po Po O O Po Th O O Th O O", "tags": "101101000001100010010001011001010111111110001101100101011110111010010001211112222122122111112211122211121112211212122121211121121212222212211222111111111111111111111111", "positions_angstrom": [[3.234, 6.893, 13.752], [8.428, 9.501, 7.547], [1.324, 2.74, 9.674], [5.383, 8.534, 14.264], [6.46, 1.243, 6.071], [9.612, 5.859, 10.134], [7.334, 5.438, 5.788], [0.918, 10.482, 6.585], [5.293, 10.36, 8.316], [8.407, 6.592, 6.246], [3.147, 2.494, 6.154], [7.622, 9.058, 15.949], [7.984, 9.092, 11.083], [2.041, 4.934, 6.124], [6.105, 4.55, 8.038], [6.341, 0.931, 7.663], [5.392, 0.154, 9.901], [0.314, 2.493, 8.398], [7.405, 8.448, 8.243], [2.354, 9.291, 10.403], [0.814, 1.424, 7.308], [8.409, 8.034, 5.416], [5.873, 8.886, 7.854], [4.839, 5.294, 10.189], [0.693, 5.272, 6.992], [6.238, 2.43, 16.059], [5.229, 1.46, 12.208], [3.574, 0.929, 6.199], [9.287, 2.164, 8.791], [5.014, 2.728, 9.861], [3.861, 0.274, 7.675], [3.631, 9.362, 12.644], [2.281, 0.068, 5.687], [1.046, 9.38, 9.394], [4.348, 7.966, 13.186], [3.85, 8.802, 17.491], [7.178, 5.721, 11.344], [0.573, 6.529, 9.733], [8.82, 1.471, 10.253], [8.693, 6.266, 11.41], [2.352, 9.945, 11.9], [7.872, 6.982, 7.738], [10.147, 10.115, 5.636], [5.003, 0.852, 5.401], [8.753, 10.354, 10.412], [0.154, 8.112, 9.764], [0.218, 3.897, 7.657], [5.756, 1.55, 10.696], [2.229, 1.155, 11.738], [9.927, 5.966, 6.221], [1.153, 6.205, 8.22], [5.092, 7.199, 11.965], [7.592, 0.254, 5.41], [1.005, 9.718, 12.824], [3.555, 4.084, 8.165], [7.35, 1.979, 10.672], [5.21, 4.61, 12.743], [1.648, 6.229, 10.888], [0.985, 1.623, 10.772], [6.264, 4.364, 6.406], [5.543, 5.692, 11.586], [0.594, 0.362, 9.835], [9.35, 5.504, 12.72], [4.898, 4.13, 9.078], [9.995, 1.948, 11.393], [6.743, 2.852, 5.956], [3.355, 4.049, 6.539], [8.555, 6.034, 15.43], [0.94, 9.397, 7.789], [4.732, 4.597, 5.85], [8.635, 9.6, 5.938], [7.376, 8.306, 9.825], [4.565, 9.512, 22.784], [3.06, 2.662, 18.508], [3.49, 7.568, 16.544], [8.282, 2.136, 18.537], [9.241, 6.021, 19.896], [7.334, 0.765, 24.543], [2.036, 9.51, 22.577], [0.794, 2.512, 24.166], [7.333, 7.768, 24.555], [7.353, 1.238, 15.984], [7.333, 4.26, 24.55], [4.89, 4.266, 24.592], [3.072, 1.61, 16.685], [4.89, 7.76, 24.595], [4.569, 2.514, 22.779], [0.549, 2.669, 19.839], [0.559, 5.512, 20.242], [8.554, 4.281, 20.868], [3.41, 3.999, 20.796], [6.892, 3.909, 16.178], [6.038, 2.512, 24.172], [9.812, 9.511, 22.786], [3.153, 5.549, 16.438], [5.14, 8.73, 18.505], [4.421, 2.455, 19.923], [4.891, 0.764, 24.595], [7.284, 6.02, 22.594], [6.037, 9.512, 24.175], [1.745, 5.224, 17.779], [0.197, 9.727, 15.6], [10.322, 1.744, 18.324], [0.788, 6.012, 24.168], [10.333, 5.002, 16.523], [2.538, 9.576, 20.464], [9.615, 3.703, 14.937], [3.45, 7.762, 23.063], [6.033, 6.013, 24.175], [4.055, 10.286, 16.793], [10.311, 7.504, 16.607], [8.697, 7.764, 23.077], [6.877, 9.638, 12.074], [7.283, 9.514, 22.59], [1.772, 4.167, 19.592], [4.567, 6.014, 22.775], [10.146, 4.266, 24.597], [8.903, 5.204, 18.053], [2.087, 7.765, 24.541], [0.709, 10.087, 19.975], [9.813, 6.016, 22.782], [0.516, 9.117, 17.75], [7.667, 2.491, 20.41], [3.489, 0.754, 20.813], [3.453, 4.263, 23.06], [9.371, 10.277, 18.209], [3.466, 3.62, 15.682], [2.04, 2.515, 22.577], [8.75, 0.823, 20.957], [2.087, 4.259, 24.535], [6.618, 4.876, 18.098], [3.455, 0.762, 23.061], [8.701, 4.264, 23.075], [10.146, 0.764, 24.595], [9.816, 2.516, 22.783], [0.792, 9.51, 24.167], [10.124, 7.899, 19.122], [8.704, 0.763, 23.072], [2.086, 0.76, 24.531], [8.566, 7.674, 21.049], [9.299, 9.439, 20.288], [2.037, 6.019, 22.582], [10.144, 7.76, 24.599], [7.289, 2.518, 22.588], [6.022, 7.873, 20.559], [2.497, 8.914, 18.475], [1.348, 5.578, 15.231], [3.745, 2.958, 13.429], [1.391, 0.667, 17.441], [3.693, 7.977, 20.917], [5.508, 2.119, 14.651], [8.855, 10.374, 13.784], [7.377, 9.315, 19.618], [5.28, 2.039, 17.307], [1.393, 6.103, 13.062], [2.408, 1.352, 14.76], [6.073, 3.716, 19.608], [8.038, 4.562, 14.141], [9.191, 8.191, 15.017], [4.849, 5.381, 17.541], [2.045, 4.246, 12.808], [0.25, 0.687, 14.152], [6.836, 0.091, 17.94], [8.801, 7.86, 11.823], [6.066, 1.206, 19.913], [6.515, 10.444, 14.019], [6.976, 6.399, 19.333], [0.268, 3.153, 17.07]]}, "structure_after_r2SCAN": {"cell_angstrom": [10.5, 10.5, 30.0], "elements": "O O O O Si O O Si Si Si O O Si O O O O Si Si O O O O O Si Si O Si O O O O O Si Si Si O Si Si Si Si O O O O O O Si O O O O O O O O O O Si Si Si O O Si O O Si O O O Si O O O O O Hf O O Hf O O O O Hf O O O O O O O Hf O Hf O Hf O O Hf O O Hf Hf Hf Hf O Hf Hf O O Hf O O Hf O O O O O O Hf Hf O Hf O O O O O Hf Hf Hf O O Hf O Hf O O Hf O O O Th O O Th O O O O O O Po O O Po Po O O Po Th O O Th O O", "tags": "101101000001100010010001011001010111111110001101100101011110111010010001211112222122122111112211122211121112211212122121211121121212222212211222111111111111111111111111", "positions_angstrom": [[3.323, 6.883, 13.68], [8.428, 9.501, 7.547], [1.328, 2.724, 9.67], [5.471, 8.502, 14.23], [6.46, 1.243, 6.071], [9.648, 5.855, 10.14], [7.334, 5.438, 5.788], [0.918, 10.482, 6.585], [5.293, 10.36, 8.316], [8.407, 6.592, 6.246], [3.147, 2.494, 6.154], [7.718, 9.018, 15.973], [8.003, 9.082, 11.072], [2.041, 4.934, 6.124], [6.105, 4.55, 8.038], [6.341, 0.931, 7.663], [5.396, 0.149, 9.898], [0.314, 2.493, 8.398], [7.405, 8.448, 8.243], [2.413, 9.287, 10.363], [0.814, 1.424, 7.308], [8.409, 8.034, 5.416], [5.873, 8.886, 7.854], [4.879, 5.277, 10.205], [0.693, 5.272, 6.992], [6.347, 2.412, 16.043], [5.255, 1.465, 12.196], [3.574, 0.929, 6.199], [9.287, 2.164, 8.791], [5.024, 2.716, 9.842], [3.861, 0.274, 7.675], [3.714, 9.354, 12.592], [2.281, 0.068, 5.687], [1.081, 9.37, 9.39], [4.436, 7.961, 13.138], [4.002, 8.83, 17.44], [7.249, 5.663, 11.377], [0.606, 6.525, 9.742], [8.833, 1.453, 10.245], [8.751, 6.249, 11.433], [2.418, 9.929, 11.867], [7.872, 6.982, 7.738], [10.147, 10.115, 5.636], [5.003, 0.852, 5.401], [8.778, 10.336, 10.388], [0.189, 8.111, 9.778], [0.218, 3.897, 7.657], [5.771, 1.543, 10.683], [2.257, 1.139, 11.721], [9.927, 5.966, 6.221], [1.153, 6.205, 8.22], [5.198, 7.198, 11.926], [7.592, 0.254, 5.41], [1.089, 9.675, 12.805], [3.555, 4.084, 8.165], [7.364, 1.96, 10.662], [5.262, 4.621, 12.768], [1.685, 6.236, 10.887], [1.001, 1.602, 10.769], [6.264, 4.364, 6.406], [5.614, 5.67, 11.592], [0.617, 0.342, 9.838], [9.438, 5.528, 12.75], [4.898, 4.13, 9.078], [10.01, 1.925, 11.387], [6.743, 2.852, 5.956], [3.355, 4.049, 6.539], [8.575, 6.043, 15.422], [0.94, 9.397, 7.789], [4.732, 4.597, 5.85], [8.635, 9.6, 5.938], [7.384, 8.295, 9.822], [4.718, 9.504, 22.737], [3.183, 2.628, 18.463], [3.636, 7.585, 16.501], [8.456, 2.143, 18.52], [9.39, 6.018, 19.871], [7.487, 0.757, 24.496], [2.189, 9.502, 22.53], [0.947, 2.504, 24.119], [7.486, 7.76, 24.508], [7.475, 1.236, 15.95], [7.486, 4.252, 24.502], [5.043, 4.258, 24.545], [3.173, 1.601, 16.642], [5.043, 7.752, 24.548], [4.722, 2.506, 22.732], [0.716, 2.645, 19.888], [0.706, 5.493, 20.158], [8.698, 4.286, 20.817], [3.572, 3.991, 20.725], [7.02, 3.888, 16.113], [6.192, 2.504, 24.125], [9.965, 9.503, 22.739], [3.312, 5.574, 16.388], [5.3, 8.765, 18.436], [4.569, 2.442, 19.862], [5.045, 0.756, 24.548], [7.438, 6.012, 22.547], [6.19, 9.504, 24.128], [1.932, 5.249, 17.735], [0.337, 9.652, 15.563], [10.487, 1.703, 18.395], [0.941, 6.004, 24.121], [10.521, 4.976, 16.568], [2.66, 9.586, 20.432], [9.767, 3.717, 14.963], [3.604, 7.754, 23.016], [6.186, 6.005, 24.128], [4.178, 10.293, 16.696], [10.383, 7.478, 16.613], [8.851, 7.756, 23.03], [6.91, 9.661, 12.057], [7.436, 9.506, 22.543], [1.919, 4.135, 19.547], [4.721, 6.006, 22.728], [10.299, 4.258, 24.55], [9.044, 5.202, 18.008], [2.24, 7.757, 24.494], [0.849, 10.149, 19.873], [9.967, 6.008, 22.735], [0.656, 9.106, 17.72], [7.813, 2.496, 20.394], [3.65, 0.732, 20.745], [3.607, 4.255, 23.013], [9.506, 10.251, 18.16], [3.562, 3.624, 15.633], [2.193, 2.507, 22.53], [8.912, 0.82, 20.9], [2.24, 4.251, 24.488], [6.78, 4.87, 18.064], [3.608, 0.754, 23.014], [8.854, 4.256, 23.028], [10.3, 0.756, 24.548], [9.969, 2.508, 22.736], [0.945, 9.502, 24.12], [10.326, 7.899, 19.123], [8.857, 0.755, 23.025], [2.24, 0.752, 24.484], [8.733, 7.654, 21.007], [9.452, 9.429, 20.269], [2.19, 6.011, 22.535], [10.298, 7.752, 24.552], [7.442, 2.51, 22.541], [6.164, 7.857, 20.555], [2.655, 8.949, 18.425], [1.46, 5.615, 15.2], [3.814, 2.937, 13.43], [1.503, 0.668, 17.362], [3.851, 7.997, 20.852], [5.59, 2.084, 14.651], [8.943, 10.391, 13.799], [7.537, 9.292, 19.61], [5.421, 2.046, 17.314], [1.497, 6.055, 13.056], [2.501, 1.34, 14.704], [6.222, 3.712, 19.561], [8.179, 4.531, 14.188], [9.251, 8.147, 15.059], [5.027, 5.371, 17.435], [2.083, 4.208, 12.773], [0.356, 0.602, 14.16], [7.033, 0.094, 17.953], [8.816, 7.852, 11.823], [6.231, 1.207, 19.888], [6.607, 10.415, 14.04], [7.112, 6.383, 19.296], [0.458, 3.164, 17.176]]}, "run_times": ["melt and quench of 2 cells with the learned potential PET-MAD, 64 runs (168 atoms): 4,283 to 6,099 s each on 4 vCPUs (AMD EPYC).", "r²SCAN relaxation, 128 runs (168 atoms): 510 to 3,477 s each on 16 vCPUs (AMD EPYC, Intel Xeon).", "HSE06 single point, 4 runs (168 atoms): 760 to 1,526 s each on 16 vCPUs (AMD EPYC, Intel Xeon)."]}